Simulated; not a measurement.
{"property": "migration barrier of a dopant or an impurity", "host": "HfZrO4", "host_structure": "ordered ferroelectric", "guest": "F", "defect": "interstitial F", "charge": 1, "unpaired_electrons": 0, "choice_of_charge": "A rough first look in r²SCAN tried the charges +1 and −1. This one was taken as the lowest of those over part of the gap. It needn't be the stable one at a given Fermi level.", "definition": "The highest point of the lowest path that was found on which the guest can travel without end in at least one direction, counted from the defect's lowest form (a form is a relaxed local minimum), at a fixed charge and spin. As for diffusion in equilibrium, the path needn't pass through that form, though a guest that starts there has to get out of it first. The guest may take a host atom's site while that atom stays beside it (within 3.3 Å for the lowest form, unless the path has a lower one, and about 4.7 Å on the way, or 0.3 Å more in the larger cell). It leaves out the energy to form the defect, and any trapping at others.", "method": "Plane-wave PAW DFT in our DFT code, on the host's r²SCAN lattice, with the supercell fixed and all atoms free. Forms were relaxed from many starts and joined by climbing-image elastic bands, in r²SCAN at 420 eV, in 96 sites with one mean-value k-point. The search then went on from its low forms and hops in 240 sites with the Γ point. In all it took 278 relaxations and 266 bands in r²SCAN. r²SCAN's barrier is from single points on the deciding structures, at 520 eV with one mean-value k-point. HSE06's adds to each of those the change from r²SCAN to HSE06 in the 96-site cell, where both relaxed the forms and the bands. HSE06 had no search of its own. The barrier has no spin polarisation. Single points at 420 eV, with the searches' k-points, then tested the lowest form and the highest saddle against r²SCAN's triplet and, if that lay under 2.5 eV above, against a start with opposite spins. Warnings about magnetism can come from those. A charged cell has a uniform background, and no correction, which would nearly cancel in a barrier. There is no zero-point, thermal, spin–orbit or added dispersion term.", "known_errors": "Against measured barriers of interstitials, r²SCAN missed 13 in covalent semiconductors, mostly silicon, by 0.11 eV on average (at worst 0.75 too low); 5 of H, Li and He in TiO₂, SnO₂ and In₂O₃ by 0.42 eV on average (at worst 1.15 too low); and 10 loosely measured ones, most in nitrides, by 0.43 eV on average (at worst 1.15 too low). HSE06 did about as well. None was of a halogen or in HfO₂, ZrO₂ or Al₂O₃, and a measured barrier can include trapping or be along a harder direction. The search can miss a lower form or path. A second one, with other random starts and twice the effort, moved 3 of 97 barriers by over 0.1 eV. VASP, on the same structures, came within 0.02 eV of 18 r²SCAN barriers of closed-shell defects in hosts with a gap, on average, and 0.11 at worst.", "doubts": ["Some of these results are doubtful; see the notes after them."], "migration_barrier_eV": {"r2SCAN": null, "HSE06": null}, "why_null": {"r2SCAN": "At the smaller cell's saddle, r²SCAN has a state with 2 unpaired electrons 0.26 eV lower, in which holes have spread into the host's valence band, so the defect doesn't hold this charge there.", "HSE06": "At the smaller cell's saddle, r²SCAN has a state with 2 unpaired electrons 0.26 eV lower, in which holes have spread into the host's valence band, so the defect doesn't hold this charge there."}, "path": {"about": "Structures and energies here are r²SCAN's as relaxed, before the final single points, and energies count from form A. A letter stands for all of a form's copies by symmetry, and a hop may be taken either way. Up to five of the lowest forms are listed, with those on the path. Other atoms than those named may lie well off their sites.", "forms": {"A": {"r2SCAN_energy_eV": 0.0, "is": "F on a site of O, with a displaced O atom 2.4 Å from it. Nearest to the guest are 1 Hf at 2.16 Å, 2 Zr at 2.18 to 2.37 Å and 4 O at 2.44 to 2.69 Å."}, "B": {"r2SCAN_energy_eV": 0.03, "is": "F on a site of O, with a displaced O atom 2.4 Å from it. Nearest to the guest are 2 Hf at 2.17 to 2.35 Å, 1 Zr at 2.21 Å and 4 O at 2.44 to 2.72 Å."}, "C": {"r2SCAN_energy_eV": 0.05, "is": "F 0.3 Å from a site of O, with a displaced O atom 2.4 Å from it. Nearest to the guest are 2 Hf at 2.13 to 2.22 Å, 4 O at 2.41 to 2.65 Å and 1 Zr at 2.46 Å."}, "D": {"r2SCAN_energy_eV": 0.07, "is": "F on a site of O, with a displaced O atom 2.4 Å from it. Nearest to the guest are 2 Zr at 2.14 to 2.25 Å, 1 Hf at 2.39 Å and 3 O at 2.40 to 2.60 Å."}, "E": {"r2SCAN_energy_eV": 0.08, "is": "F on a site of O, with a displaced O atom 2.4 Å from it. Nearest to the guest are 2 Zr at 2.16 to 2.35 Å, 1 Hf at 2.20 Å and 4 O at 2.43 to 2.68 Å."}, "F": {"r2SCAN_energy_eV": 0.08, "is": "F on a site of O, with a displaced O atom 2.5 Å from it. Nearest to the guest are 2 Zr at 2.17 to 2.24 Å, 1 Hf at 2.36 Å and 3 O at 2.50 to 2.69 Å."}, "G": {"r2SCAN_energy_eV": 0.08, "is": "F on a site of O, with a displaced O atom 2.5 Å from it. Nearest to the guest are 2 Hf at 2.16 to 2.22 Å, 1 Zr at 2.41 Å and 3 O at 2.50 to 2.67 Å."}, "H": {"r2SCAN_energy_eV": 0.09, "is": "F on a site of O, with a displaced O atom 2.4 Å from it. Nearest to the guest are 2 Hf at 2.15 to 2.32 Å, 1 Zr at 2.25 Å and 4 O at 2.43 to 2.69 Å."}, "I": {"r2SCAN_energy_eV": 0.26, "is": "F 0.5 Å from a site of O, with a displaced O atom 2.4 Å from it. Nearest to the guest are 2 Hf at 2.14 to 2.15 Å, 4 O at 2.35 to 2.60 Å and 1 Zr at 2.66 Å."}, "J": {"r2SCAN_energy_eV": 0.28, "is": "F on a site of O, with a displaced O atom 2.7 Å from it. Nearest to the guest are 1 Hf at 2.13 Å, 1 Zr at 2.30 Å, 1 Hf at 2.35 Å and 2 O at 2.52 to 2.61 Å."}, "K": {"r2SCAN_energy_eV": 0.3, "is": "F on a site of O, with a displaced O atom 2.7 Å from it. Nearest to the guest are 1 Zr at 2.14 Å, 1 Hf at 2.25 Å, 1 Zr at 2.38 Å and 1 O at 2.51 Å."}, "L": {"r2SCAN_energy_eV": 0.41, "is": "F 0.7 Å from a site of O, with a displaced O atom 2.1 Å from it. Nearest to the guest are 1 Zr at 2.09 Å, 1 Hf at 2.12 Å, 1 O at 2.15 Å and 4 O at 2.51 to 2.55 Å."}, "M": {"r2SCAN_energy_eV": 1.08, "is": "F on a site of O, with a displaced O atom 3.3 Å from it. Nearest to the guest are 2 Zr at 2.15 to 2.32 Å, 1 Hf at 2.28 Å and 3 O at 2.49 to 2.67 Å."}}, "hops": [{"hop": 1, "between": ["I", "A"], "largest_moves": "F by 2.4 Å, O by 2.3 Å and O by 1.9 Å", "r2SCAN_energies_along_it_eV": [0.26, 0.47, 2.04, 2.2, 2.38, 2.06, 0.79, 0.42, 0.33, 0.23, 0.0], "is_the_highest": true}, {"hop": 2, "between": ["G", "I"], "largest_moves": "O by 0.9 Å", "r2SCAN_energies_along_it_eV": [0.08, 0.14, 0.23, 0.27, 0.26]}, {"hop": 3, "between": ["G", "J"], "largest_moves": "O by 1.8 Å", "r2SCAN_energies_along_it_eV": [0.08, 0.26, 0.89, 0.57, 0.45, 0.28]}, {"hop": 4, "between": ["J", "H"], "largest_moves": "O by 1.7 Å", "r2SCAN_energies_along_it_eV": [0.28, 0.52, 1.16, 0.5, 0.09]}, {"hop": 5, "between": ["H", "L"], "largest_moves": "O by 1.8 Å and F by 0.6 Å", "r2SCAN_energies_along_it_eV": [0.09, 0.41, 0.92, 2.19, 0.91, 0.41]}, {"hop": 6, "between": ["F", "L"], "largest_moves": "O by 2.3 Å, F by 2.2 Å and O by 1.5 Å", "r2SCAN_energies_along_it_eV": [0.08, 0.3, 0.38, 0.38, 0.98, 2.16, 2.18, 2.36, 1.83, 0.65, 0.41]}, {"hop": 7, "between": ["K", "F"], "largest_moves": "O by 1.8 Å", "r2SCAN_energies_along_it_eV": [0.3, 0.43, 0.6, 0.73, 0.98, 0.29, 0.08]}, {"hop": 8, "between": ["K", "E"], "largest_moves": "O by 1.7 Å", "r2SCAN_energies_along_it_eV": [0.3, 0.5, 1.11, 0.47, 0.08]}, {"hop": 9, "between": ["M", "E"], "largest_moves": "O by 1.1 Å and O by 1.0 Å", "r2SCAN_energies_along_it_eV": [1.08, 1.21, 0.85, 0.25, 0.08]}, {"hop": 10, "between": ["A", "M"], "largest_moves": "O by 2.2 Å", "r2SCAN_energies_along_it_eV": [0.0, 0.2, 0.57, 0.81, 1.03, 1.74, 1.24, 1.08]}], "a_sequence_of_hops_that_repeats": [1, 2, 3, 4, 5, 6, 7, 8, 9, 10], "at_the_highest_saddle": "Nearest to the guest are 1 Zr at 2.13 Å, 1 Hf at 2.20 Å, 6 O at 2.23 to 2.56 Å and 1 Hf at 2.44 Å."}, "r2SCAN_as_relaxed_by_sites_in_the_supercell_eV": {"96": 2.5, "240": 2.38, "96, for the larger cell's form and saddle": 2.56}, "structures": {"about": "The cells are the host's r²SCAN ones. The atoms are those within 4.5 Å of the guest, in Å from it, as r²SCAN relaxed them. The saddle needn't lie beside the lowest form.", "space_group": "Pc (7)", "conventional_cell_ang": [[5.079, 0.0, 0.0], [0.0, 5.051, 0.0], [-0.016, 0.0, 5.266]], "supercell_ang": [[10.173, -10.103, -5.266], [-10.173, -10.103, 5.266], [-5.046, -10.103, -10.531]], "lowest_form": ["F 0.00 0.00 0.00", "Hf -1.80 1.08 -0.51", "Zr 0.97 -1.79 -0.80", "Zr 0.72 1.12 1.96", "O 1.99 -0.46 1.33", "O -0.47 2.34 0.78", "O 0.19 -0.72 -2.53", "O -2.39 0.01 1.25", "O -0.40 1.96 -1.82", "O -0.36 -2.63 0.77", "O 0.00 -0.61 2.72", "O -2.38 -0.67 -1.37", "O 2.71 -0.67 -1.33", "O 2.11 2.20 0.57", "Hf -1.70 -1.69 2.17", "Zr 0.89 3.35 -0.80", "O 3.38 -0.03 1.20", "O 2.17 1.99 -2.09", "O -0.37 -3.09 -1.85", "O 2.21 -2.83 0.54", "Zr 0.88 0.98 -3.44", "Hf 3.50 1.06 -0.61", "O -2.99 2.41 0.58", "Hf -1.63 -1.69 -3.09", "O -2.91 -2.68 0.58", "O -0.45 2.05 3.47", "O -2.95 2.00 -2.05", "O 2.17 -3.05 -2.06", "O 2.12 1.96 3.20", "Hf -1.71 3.39 2.18", "Hf -1.66 -4.05 -0.47"], "highest_saddle": ["F 0.00 0.00 0.00", "Zr 2.04 -0.62 -0.06", "Hf -0.68 2.08 0.19", "O -1.87 0.79 -0.94", "O 1.91 1.26 0.72", "O 1.41 0.30 -1.94", "O 0.72 -1.69 1.58", "Hf -0.49 -0.62 -2.31", "O 0.73 -2.09 -1.15", "O -1.29 1.05 1.95", "O -1.85 -1.59 1.31", "O -1.81 -1.89 -1.28", "Hf -0.59 -0.64 2.88", "Hf -0.55 -2.95 0.29", "Zr -3.20 -0.61 -0.09", "O 0.68 2.99 -1.13", "O 1.24 0.37 3.37", "O -1.14 1.04 -3.29", "O 0.66 3.36 1.50", "O 3.27 -1.60 1.35", "Zr 2.01 2.09 2.61", "O -1.82 3.20 -1.33", "Zr 2.00 2.06 -2.72", "O 3.96 0.32 -0.60", "O 3.27 -2.00 -1.29", "O -1.86 3.42 1.29", "O 0.69 -1.59 -3.75", "O -3.94 1.04 0.85", "O 1.25 -4.00 0.80", "Zr -2.99 1.93 -2.57", "Zr 1.97 -3.02 2.61", "O -4.06 0.36 -1.85", "Zr 1.98 -2.99 -2.69"]}, "notes_on_the_results": {"doubts": ["The r²SCAN search in 96 sites also met a path whose top is at only about 1.9 eV. It isn't counted, since it has a dip that relaxes to a form in which the displaced host atom is further from the guest, or the host further rearranged. The real barrier could be that low.", "At the lowest form or the saddle a carrier is only weakly bound, and spreads over much of the supercell.", "The program warned of excitonic_instability at the lowest form or on the highest hop, so an electronic state may not be the lowest.", "At the highest saddle the closed shell isn't the lowest electronic state. With opposite spins free to part, and no net moment, a single point is lower in r²SCAN by 0.07 eV; in HSE06, on r²SCAN's structure in the smaller cell, by 0.51 eV. In r²SCAN a state with two unpaired electrons is 0.05 eV lower than the closed shell. The barrier as calculated is the closed shell's, and so may be too high, though another hop, which wasn't tested, could limit its fall.", "In r²SCAN a state with 2 unpaired electrons is lower at the lowest form or the saddle, and no path was calculated in it. So this barrier may be an excited spin's."]}, "warnings_in_any_run_including_those_set_aside": {"cutoff_below_recommended": "The cutoff of 420 eV is below the recommended 500 eV.", "changed_orbitals": "An atom's p, d or f electrons moved to other orbitals or atoms between two SCF runs.", "neb_end_point": "The first end point is at least 0.046 eV higher than another geometry on the same side of the energy maximum, so the barrier from this end point is underestimated.", "lost_moment": "An atom or the cell lost its initial magnetic moment.", "excitonic_instability": "This calculation may have missed a lower-energy state that has a band gap or unpaired electrons.", "gap_may_close": "The band gap may be spurious or overestimated because this calculation uses exact exchange with too few k-points.", "changed_order": "The magnetic order differs from the initial order or from that of an earlier SCF run."}, "run_times": ["a first look at one charge, with several r²SCAN relaxations side by side, in our DFT code (97 atoms): 464 s on 16 vCPUs (AMD EPYC).", "a stretch of the search, which is many r²SCAN relaxations and elastic bands, in our DFT code, 11 runs (97 to 241 atoms): 2,734 to 7,727 s each on 16 vCPUs (AMD EPYC).", "r²SCAN single point, in our DFT code, 2 runs (97 atoms): 26 to 31 s each on 16 vCPUs (AMD EPYC).", "r²SCAN single point, at the higher cutoff and on the finer mesh, in our DFT code, 6 runs (241 atoms): 76 to 131 s each on 16 vCPUs (AMD EPYC, Intel Xeon).", "relaxations in r²SCAN and then in HSE06, in our DFT code, 3 runs (97 atoms): 134 to 211 s each on 16 vCPUs (AMD EPYC).", "elastic bands in r²SCAN and then in HSE06, with their ends' relaxations, in our DFT code, 3 runs (97 atoms): 1,166 to 1,646 s each on 16 vCPUs (AMD EPYC).", "HSE06 single point, in our DFT code (97 atoms): 119 s on 16 vCPUs (AMD EPYC).", "r²SCAN single points that test a closed shell against spin-polarised states, in our DFT code (241 atoms): 316 s on 16 vCPUs (AMD EPYC).", "r²SCAN and HSE06 single points that test a closed shell against spin-polarised states, in our DFT code, 2 runs (97 atoms): 394 to 489 s each on 16 vCPUs (AMD EPYC)."]}